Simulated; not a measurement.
{"material": "β-Al₀.₅Ga₁.₅O₃/β-Al₁.₅In₀.₅O₃ on β-AlGaO₃(001)", "family": "junctions of β-Ga₂O₃'s alloys", "design": {"substrate": "beta-AlGaO3", "face": "001", "first": "beta-Al0.5Ga1.5O3", "second": "beta-Al1.5In0.5O3"}, "junction": "β-Al₀.₅Ga₁.₅O₃/β-Al₁.₅In₀.₅O₃ on β-AlGaO₃(001)", "structure": "β-gallia", "substrate": "β-AlGaO₃", "face": "(001)", "method": {"program": "dft", "version": "0.2.0 for most permittivities and relaxations of superlattices", "settings": "PAW at 520 eV. Each layer is relaxed in r²SCAN as a strained bulk crystal. Its band edges are those of a dielectric-dependent hybrid, which is PBE0 with its share of exact exchange set once to the inverse of the layer's electronic permittivity in r²SCAN. r²SCAN adds the shifts from a finer k-mesh and from spin–orbit coupling. The potentials at the atoms of an r²SCAN superlattice line up the two layers, whose middles are held while the interfaces relax, and the barriers are the mean of its two interfaces'."}, "check_against_measurements": {"summary": "The barrier for electrons was compared with 10 measured junctions of β-(Al,Ga)₂O₃ on β-Ga₂O₃ (Bhuiyan et al., 2020, 2021 and 2023; Wakabayashi et al., 2018), each a valence offset from photoemission plus measured gaps, with up to 52% Al, which was rounded to eighths. Its mean error was 0.07 eV in a value and 0.12 eV in a change between two junctions, but nine of the ten come from one laboratory and are uncertain by 0.15 to 0.2 eV, and four are on (100), which isn't offered here since its calculated value depends by up to 0.2 eV on where the alloy's cell is cut. The barrier for holes, on which the type of alignment rests, failed its check, and the face's effect, alloys with In or more Al, other substrates and the gaps are unchecked.", "properties": {"barrier for electrons": {"bar": "met", "least_change_taken_as_resolved": "0.2 eV"}}, "failed": {"barrier for holes": "an error in a change of 0.133 eV, against a bar of 0.06 and 0.125 for predicting no change"}}, "warnings": "An alloy is one small ordered cell, the interfaces are undoped, and the atoms don't vibrate. Whether a layer could be grown, or would relax its strain, separate or take another structure, is untested.", "definitions": "The barrier for electrons is the second layer's conduction edge less the first's, and that for holes is the first's valence edge less the second's. Of the four methods, the last is the result, and the only one that the check against measurements speaks of. The substrate only sets the lattice in the plane. Strain is positive under tension, against a lattice that in an alloy is interpolated linearly between calculated ones.", "barriers_from_the_first_layer_into_the_second_eV": {"r²SCAN": {"electrons": 0.292, "holes": -0.031}, "HSE06": {"electrons": 0.192, "holes": -0.005}, "dielectric-dependent hybrid": {"electrons": 0.288, "holes": 0.195}, "that hybrid with spin–orbit coupling": {"electrons": 0.288, "holes": 0.195}}, "calculated_alignment": "straddling (type I)", "layers": [{"material": "β-Al₀.₅Ga₁.₅O₃", "is_an_ordered_model_of_an_alloy": true, "strains_along_the_cell_vectors_in_the_plane_percent": [-0.91, -1.1], "principal_strains_in_the_plane_percent": [-1.1, -0.91], "strain_along_the_growth_percent": 0.57, "mean_bonds_A": {"Al–O": 1.931, "Ga–O": 1.98, "Ga–O in tetrahedra": 1.838}, "electronic_permittivity_r2scan": 3.55, "share_of_exact_exchange": 0.282, "orbitals_of_the_edges_r2scan": {"valence": {"O 2p": 0.984, "Ga 4p": 0.005, "Ga 3d": 0.006}, "conduction": {"O 2s": 0.309, "O 2p": 0.047, "Al 3s": 0.072, "Ga 4s": 0.555, "Ga 4p": 0.016}}, "gap_eV": {"r²SCAN": 3.467, "HSE06": 4.6, "dielectric-dependent hybrid": 5.659, "that hybrid with spin–orbit coupling": 5.659}, "structure_before_relaxing_A": {"symbols": ["O", "O", "O", "O", "O", "O", "O", "O", "O", "O", "O", "O", "Al", "Ga", "Al", "Ga", "Ga", "Ga", "Ga", "Ga"], "cell": [[12.031, 0.0, 0.0], [0.0, 2.974, 0.0], [-1.389428, 0.0, 5.62705]], "positions": [[1.832278, 0.0, 0.618976], [7.847778, 1.487, 0.618976], [5.610293, 0.0, 1.446152], [11.625793, 1.487, 1.446152], [9.342457, 0.0, 2.459021], [3.326957, 1.487, 2.459021], [1.299115, 0.0, 3.168029], [7.314615, 1.487, 3.168029], [5.031279, 0.0, 4.180898], [-0.984221, 1.487, 4.180898], [8.809294, 0.0, 5.008075], [2.793794, 1.487, 5.008075], [7.50418, 0.0, 1.766894], [1.48868, 1.487, 1.766894], [3.137393, 0.0, 3.860156], [9.152893, 1.487, 3.860156], [10.663377, 0.0, 1.153545], [4.647877, 1.487, 1.153545], [-0.021805, 0.0, 4.473505], [5.993695, 1.487, 4.473505]]}, "structure_after_relaxing_A": {"symbols": ["O", "O", "O", "O", "O", "O", "O", "O", "O", "O", "O", "O", "Al", "Ga", "Al", "Ga", "Ga", "Ga", "Ga", "Ga"], "cell": [[12.031, 0.0, 0.0], [0.0, 2.974, 0.0], [-1.392103, 0.0, 5.624868]], "positions": [[1.887959, 0.0, 0.627967], [7.81489, 1.487, 0.657035], [5.651659, -0.0, 1.436089], [11.634934, 1.487, 1.441801], [9.28224, 0.0, 2.427054], [3.363568, 1.487, 2.508157], [1.356657, -0.0, 3.197814], [7.27533, 1.487, 3.116711], [4.987238, 0.0, 4.18878], [-0.996037, 1.487, 4.183067], [8.750939, -0.0, 4.996901], [2.824007, 1.487, 4.967833], [7.462554, 0.0, 1.771528], [1.499101, 1.487, 1.797265], [3.176344, -0.0, 3.85334], [9.139796, 1.487, 3.827603], [10.616364, -0.0, 1.136373], [4.632333, 1.487, 1.130732], [0.022533, 0.0, 4.488496], [6.006564, 1.487, 4.494136]]}}, {"material": "β-Al₁.₅In₀.₅O₃", "is_an_ordered_model_of_an_alloy": true, "strains_along_the_cell_vectors_in_the_plane_percent": [-2.05, -2.01], "principal_strains_in_the_plane_percent": [-2.05, -2.01], "strain_along_the_growth_percent": 1.9, "mean_bonds_A": {"In–O": 2.123, "Al–O": 1.949, "Al–O in tetrahedra": 1.764}, "electronic_permittivity_r2scan": 3.22, "share_of_exact_exchange": 0.311, "orbitals_of_the_edges_r2scan": {"valence": {"O 2s": 0.006, "O 2p": 0.971, "Al 3p": 0.017}, "conduction": {"O 2s": 0.283, "O 2p": 0.1, "In 5s": 0.323, "In 5p": 0.023, "Al 3s": 0.261, "Al 3p": 0.009}}, "gap_eV": {"r²SCAN": 3.728, "HSE06": 4.787, "dielectric-dependent hybrid": 6.141, "that hybrid with spin–orbit coupling": 6.143}, "structure_before_relaxing_A": {"symbols": ["O", "O", "O", "O", "O", "O", "O", "O", "O", "O", "O", "O", "In", "Al", "In", "Al", "Al", "Al", "Al", "Al"], "cell": [[12.031, 0.0, 0.0], [0.0, 2.974, 0.0], [-1.31609, 0.0, 5.693356]], "positions": [[1.840345, 0.0, 0.626269], [7.855845, 1.487, 0.626269], [5.629141, 0.0, 1.463193], [11.644641, 1.487, 1.463193], [9.374506, 0.0, 2.487997], [3.359006, 1.487, 2.487997], [1.340405, 0.0, 3.20536], [7.355905, 1.487, 3.20536], [5.085769, 0.0, 4.230164], [-0.929731, 1.487, 4.230164], [8.874565, 0.0, 5.067087], [2.859065, 1.487, 5.067087], [7.527208, 0.0, 1.787714], [1.511708, 1.487, 1.787714], [3.187703, 0.0, 3.905643], [9.203203, 1.487, 3.905643], [10.678412, 0.0, 1.167138], [4.662912, 1.487, 1.167138], [0.036499, 0.0, 4.526218], [6.051999, 1.487, 4.526218]]}, "structure_after_relaxing_A": {"symbols": ["O", "O", "O", "O", "O", "O", "O", "O", "O", "O", "O", "O", "In", "Al", "In", "Al", "Al", "Al", "Al", "Al"], "cell": [[12.031, 0.0, 0.0], [0.0, 2.974, 0.0], [-1.262136, 0.0, 5.730792]], "positions": [[1.677728, 0.0, 0.569208], [7.968989, 1.487, 0.531871], [5.449168, 0.0, 1.438276], [11.600042, 1.487, 1.431721], [9.583184, 0.0, 2.609769], [3.242438, 1.487, 2.275552], [1.185681, 0.0, 3.121022], [7.526427, 1.487, 3.45524], [5.319697, 0.0, 4.292515], [-0.831177, 1.487, 4.299071], [9.091136, 0.0, 5.161584], [2.799876, 1.487, 5.19892], [7.538113, -0.0, 1.901362], [1.377005, 1.487, 1.709958], [3.230751, 0.0, 3.82943], [9.39186, 1.487, 4.020834], [10.710107, -0.0, 1.182083], [4.560269, 1.487, 1.113978], [0.058758, 0.0, 4.548709], [6.208596, 1.487, 4.616813]]}}], "superlattice": {"thicknesses_A": {"β-Al₀.₅Ga₁.₅O₃": 14.1, "β-Al₁.₅In₀.₅O₃": 14.3}, "atoms_held": [1, 4, 7, 10, 13, 16, 19, 21, 23, 25, 26, 28, 31, 34, 37, 39, 41, 44, 46, 48, 51, 53, 54, 56, 58, 60, 63, 66, 69, 72, 75, 78, 80, 82, 85, 88, 91, 93, 95, 98], "structure_before_relaxing_A": {"symbols": ["O", "O", "O", "O", "O", "O", "O", "O", "O", "O", "O", "O", "O", "O", "O", "O", "O", "O", "O", "O", "O", "O", "O", "O", "O", "O", "O", "O", "O", "O", "Al", "Al", "Al", "Ga", "Ga", "Ga", "Al", "Al", "Ga", "Ga", "Ga", "Ga", "Ga", "Ga", "Ga", "Ga", "Ga", "Ga", "Ga", "Ga", "O", "O", "O", "O", "O", "O", "O", "O", "O", "O", "O", "O", "O", "O", "O", "O", "O", "O", "O", "O", "O", "O", "O", "O", "O", "O", "O", "O", "O", "O", "In", "In", "Al", "Al", "In", "In", "In", "Al", "Al", "Al", "Al", "Al", "Al", "Al", "Al", "Al", "Al", "Al", "Al", "Al"], "cell": [[12.031, 0.0, 0.0], [0.0, 2.974, 0.0], [5.395402, 0.0, 28.38915]], "positions": [[1.887959, 0.0, 0.627967], [12.526856, 0.0, 6.252835], [11.134753, 0.0, 11.877703], [7.81489, 1.487, 0.657035], [6.422787, 1.487, 6.281903], [5.030684, 1.487, 11.906771], [5.651659, 0.0, 1.436089], [4.259556, 0.0, 7.060957], [2.867453, 0.0, 12.685825], [11.634934, 1.487, 1.441801], [10.242831, 1.487, 7.066669], [8.850728, 1.487, 12.691537], [9.28224, 0.0, 2.427054], [7.890137, 0.0, 8.051922], [6.498034, 0.0, 13.67679], [3.363568, 1.487, 2.508157], [1.971465, 1.487, 8.133025], [12.610362, 1.487, 13.757893], [1.356657, 0.0, 3.197814], [11.995554, 0.0, 8.822682], [7.27533, 1.487, 3.116711], [5.883227, 1.487, 8.741579], [4.987238, 0.0, 4.18878], [3.595135, 0.0, 9.813648], [11.034963, 1.487, 4.183067], [9.64286, 1.487, 9.807935], [8.750939, 0.0, 4.996901], [7.358836, 0.0, 10.621769], [2.824007, 1.487, 4.967833], [13.462904, 1.487, 10.592701], [7.462554, 0.0, 1.771528], [6.070451, 0.0, 7.396396], [4.678348, 0.0, 13.021264], [1.499101, 1.487, 1.797265], [12.137998, 1.487, 7.422133], [10.745895, 1.487, 13.047001], [3.176344, 0.0, 3.85334], [13.815241, 0.0, 9.478208], [9.139796, 1.487, 3.827603], [7.747693, 1.487, 9.452471], [10.616364, 0.0, 1.136373], [9.224261, 0.0, 6.761241], [7.832158, 0.0, 12.386109], [4.632333, 1.487, 1.130732], [3.24023, 1.487, 6.7556], [13.879127, 1.487, 12.380468], [12.053533, 0.0, 4.488496], [10.66143, 0.0, 10.113364], [6.006564, 1.487, 4.494136], [4.614461, 1.487, 10.119004], [9.597402, 0.0, 17.496774], [8.335266, 0.0, 23.227566], [3.857663, 1.487, 17.459437], [14.626527, 1.487, 23.190229], [13.368842, 0.0, 18.365842], [12.106706, 0.0, 24.096634], [7.488716, 1.487, 18.359287], [6.22658, 1.487, 24.090079], [5.471858, 0.0, 19.537335], [16.240722, 0.0, 25.268127], [11.162112, 1.487, 19.203118], [9.899976, 1.487, 24.93391], [10.367491, 0.0, 14.317796], [9.105355, 0.0, 20.048588], [7.843219, 0.0, 25.77938], [4.677237, 1.487, 14.652014], [15.446101, 1.487, 20.382806], [14.183965, 1.487, 26.113598], [14.501507, 0.0, 15.489289], [13.239371, 0.0, 21.220081], [11.977235, 0.0, 26.950873], [8.350633, 1.487, 15.495845], [7.088497, 1.487, 21.226637], [5.826361, 1.487, 26.957429], [6.241946, 0.0, 16.358358], [4.97981, 0.0, 22.08915], [15.748674, 0.0, 27.819942], [11.981686, 1.487, 16.395694], [10.71955, 1.487, 22.126486], [9.457414, 1.487, 27.857278], [15.457787, 0.0, 18.828928], [14.195651, 0.0, 24.55972], [9.296679, 1.487, 18.637524], [8.034543, 1.487, 24.368316], [12.412561, 0.0, 15.026204], [11.150425, 0.0, 20.756996], [9.888289, 0.0, 26.487788], [6.54267, 1.487, 15.217608], [5.280534, 1.487, 20.9484], [16.049398, 1.487, 26.679192], [6.598781, 0.0, 18.109649], [5.336645, 0.0, 23.840441], [12.479943, 1.487, 18.041544], [11.217807, 1.487, 23.772336], [9.240568, 0.0, 15.745483], [7.978432, 0.0, 21.476275], [6.716296, 0.0, 27.207067], [3.359406, 1.487, 15.813587], [14.12827, 1.487, 21.544379], [12.866134, 1.487, 27.275171]]}, "structure_after_relaxing_A": {"symbols": ["O", "O", "O", "O", "O", "O", "O", "O", "O", "O", "O", "O", "O", "O", "O", "O", "O", "O", "O", "O", "O", "O", "O", "O", "O", "O", "O", "O", "O", "O", "Al", "Al", "Al", "Ga", "Ga", "Ga", "Al", "Al", "Ga", "Ga", "Ga", "Ga", "Ga", "Ga", "Ga", "Ga", "Ga", "Ga", "Ga", "Ga", "O", "O", "O", "O", "O", "O", "O", "O", "O", "O", "O", "O", "O", "O", "O", "O", "O", "O", "O", "O", "O", "O", "O", "O", "O", "O", "O", "O", "O", "O", "In", "In", "Al", "Al", "In", "In", "In", "Al", "Al", "Al", "Al", "Al", "Al", "Al", "Al", "Al", "Al", "Al", "Al", "Al"], "cell": [[12.031, 0.0, 0.0], [0.0, 2.974, 0.0], [5.395402, 0.0, 28.38915]], "positions": [[1.77544, -0.0, 0.524977], [12.526856, 0.0, 6.252835], [11.070796, -0.0, 11.874627], [7.847765, 1.487, 0.671191], [6.422787, 1.487, 6.281903], [5.078462, 1.487, 11.955653], [5.698747, 0.0, 1.442467], [4.259556, 0.0, 7.060957], [2.948023, 0.0, 12.75947], [11.614116, 1.487, 1.500338], [10.242831, 1.487, 7.066669], [8.789094, 1.487, 12.632745], [9.298233, 0.0, 2.431339], [7.890137, 0.0, 8.051922], [6.563287, 0.0, 13.796715], [3.338551, 1.487, 2.504136], [1.971465, 1.487, 8.133025], [12.613345, 1.487, 13.579643], [1.351708, -0.0, 3.181374], [11.995554, 0.0, 8.822682], [7.286374, 1.487, 3.128847], [5.883227, 1.487, 8.741579], [4.980379, -0.0, 4.168148], [3.595135, 0.0, 9.813648], [11.031542, 1.487, 4.216465], [9.64286, 1.487, 9.807935], [8.750939, 0.0, 4.996901], [7.321054, -0.0, 10.613059], [2.824007, 1.487, 4.967833], [13.49143, 1.487, 10.590882], [7.502469, 0.0, 1.801914], [6.070451, 0.0, 7.396396], [4.779282, 0.0, 13.114578], [1.486725, 1.487, 1.723166], [12.137998, 1.487, 7.422133], [10.651582, 1.487, 13.026956], [3.144922, -0.0, 3.852736], [13.815241, 0.0, 9.478208], [9.157513, 1.487, 3.835226], [7.747693, 1.487, 9.452471], [10.63485, 0.0, 1.123674], [9.224261, 0.0, 6.761241], [7.778859, -0.0, 12.389378], [4.666337, 1.487, 1.223723], [3.24023, 1.487, 6.7556], [13.987727, 1.487, 12.339288], [12.053533, 0.0, 4.488496], [10.650909, -0.0, 10.109852], [6.006564, 1.487, 4.494136], [4.635726, 1.487, 10.146266], [9.570122, -0.0, 17.493982], [8.335266, 0.0, 23.227566], [3.922902, 1.487, 17.461887], [14.626527, 1.487, 23.190229], [13.368842, 0.0, 18.365842], [12.100346, -0.0, 24.08724], [7.488716, 1.487, 18.359287], [6.228058, 1.487, 24.10567], [5.471858, 0.0, 19.537335], [16.23446, -0.0, 25.249805], [11.162112, 1.487, 19.203118], [9.911882, 1.487, 24.954788], [10.423901, 0.0, 14.427452], [9.105355, 0.0, 20.048588], [7.85772, 0.0, 25.779856], [4.645734, 1.487, 14.479778], [15.446101, 1.487, 20.382806], [14.167137, 1.487, 26.114101], [14.569132, 0.0, 15.571486], [13.239371, 0.0, 21.220081], [12.014708, 0.0, 26.979184], [8.297613, 1.487, 15.448315], [7.088497, 1.487, 21.226637], [5.813795, 1.487, 26.974911], [6.189686, -0.0, 16.338925], [4.97981, 0.0, 22.08915], [15.689796, -0.0, 27.721973], [11.97412, 1.487, 16.429553], [10.71955, 1.487, 22.126486], [9.466792, 1.487, 27.895297], [15.457787, 0.0, 18.828928], [14.164509, -0.0, 24.561575], [9.296679, 1.487, 18.637524], [8.049923, 1.487, 24.375023], [12.509841, 0.0, 15.106769], [11.150425, 0.0, 20.756996], [9.918119, 0.0, 26.529404], [6.463927, 1.487, 15.185198], [5.280534, 1.487, 20.9484], [16.043005, 1.487, 26.605909], [6.582251, -0.0, 18.102765], [5.336645, 0.0, 23.840441], [12.488265, 1.487, 18.058196], [11.217807, 1.487, 23.772336], [9.199686, -0.0, 15.758484], [7.978432, 0.0, 21.476275], [6.728762, -0.0, 27.18475], [3.445745, 1.487, 15.787823], [14.12827, 1.487, 21.544379], [12.889366, 1.487, 27.355286]]}}, "run_times": ["r²SCAN relaxation of a strained layer in the DFT code, 2 runs (20 atoms): 27 to 39 s each on 16 vCPUs (Intel Xeon).", "r²SCAN bands and permittivity of a strained layer in the DFT code, 2 runs (20 atoms): 47 to 81 s each on 16 vCPUs (AMD EPYC).", "r²SCAN, HSE06, dielectric-dependent hybrid and spin–orbit levels of a strained layer in the DFT code, 2 runs (20 atoms): 67 to 123 s each on 16 vCPUs (AMD EPYC, Intel Xeon).", "r²SCAN relaxation of the superlattice (100 atoms): 66 s on 16 vCPUs (AMD EPYC)."]}